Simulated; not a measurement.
{"formula": "CuGe2P3", "space_group": "Cc", "property": "piezoelectric response", "method": {"name": "r²SCAN, from the Berry phases and stresses of strained cells, the Born charges and the vibrations at Γ, at 0 K", "program": "dft", "known_error": "In our tests of r²SCAN on three crystals like wurtzite, d₃₃ was 2 to 20% from the measured one, and a soft crystal's coefficients, or those whose electrons' and atoms' parts largely cancel, can be much further off."}, "notes": ["The coefficients are the independent ones of one domain, in Voigt's notation, with x along a and y in the plane of a and b. e is for a held strain, and d for a free crystal. Both change sign in the inverted crystal."], "caution": "Some of these results are doubtful; see the notes after them.", "values": {"largest_longitudinal_e_C_per_m2": 0.32, "largest_longitudinal_d_pC_per_N": 2.0, "largest_shear_d_pC_per_N": 3.0, "size_of_hydrostatic_d_pC_per_N": 0.7, "largest_longitudinal_g_mV_m_per_N": 12.2, "largest_thickness_coupling_k2_percent": 0.3, "largest_shear_thickness_coupling_k2_percent": 0.4, "largest_clamped_film_e31f_C_per_m2": 0.26, "largest_harvesting_figure_GPa": 0.45, "e_C_per_m2": {"e11": 0.09, "e12": -0.16, "e13": -0.03, "e15": 0.13, "e24": 0.13, "e26": -0.14, "e31": 0.07, "e32": 0.08, "e33": -0.32, "e35": 0.04}, "d_pC_per_N": {"d11": 0.5, "d12": -0.8, "d13": -0.1, "d15": 2.1, "d24": 2.0, "d26": -1.7, "d31": 0.5, "d32": 0.8, "d33": -2.0, "d35": 0.8}, "elastic_constants_GPa": {"C11": 185, "C12": 50.1, "C13": 39.8, "C22": 182, "C23": 40.1, "C33": 188, "C44": 50.2, "C55": 51.1, "C66": 65.8, "C15": 15.5, "C25": -15.5, "C35": 0.0, "C46": -14.6}}, "structure": {"cell": {"a": 6.535, "b": 11.348, "c": 6.549, "beta": 109.2}, "sites": [["Cu", "4a", 0, 0.0843, 0], ["Ge", "4a", 0.0035, 0.2477, 0.4945], ["Ge", "4a", 0.4824, 0.0823, 0.493], ["P", "4a", 0.1103, 0.078, 0.3638], ["P", "4a", 0.1195, 0.2469, 0.8781], ["P", "4a", 0.1354, 0.4179, 0.3748]], "relaxed_in": "r²SCAN", "starting_structure": "a calculated one from the Alexandria database"}, "ground_state": {"method": "r²SCAN", "program": "dft", "energy_above_hull_meV_per_atom": 0, "magnetic_order": "none"}, "notes_on_the_results": {"notes": ["The longitudinal e is largest in size along (x, y, z) = (−0.03, 0.00, 1.00), at −0.32 C/m². Of that, −0.71 comes from the electrons with the atoms held, and +0.39 from the atoms' shifts.", "A plate's most nearly longitudinal thickness vibration has a coupling k² of up to 0.3%, with the plate's normal along (x, y, z) = (−0.02, 0.00, 1.00). Along it, the static permittivity with the cell held is 18.2, and the stiffness against stretching is 188 GPa. A shear thickness vibration's k² is up to 0.4%, with the normal along (x, y, z) = (0.54, 0.00, 0.84). Its motion is along (x, y, z) = (0.85, 0.00, −0.53), with an e of 0.22 C/m² in size and a stiffness at zero field of 75.2 GPa. The static permittivity along that normal is 17.0.", "In a film that its substrate holds in the plane, the transverse coefficient e₃₁,f, which is the charge on its faces for a stretch in the plane, is up to 0.26 C/m² in size, with the film's normal along (x, y, z) = (0.44, 0.68, 0.58). With that normal, e₃₁,f is −0.26 C/m² for a stretch along (x, y, z) = (−0.34, −0.47, 0.81), against +0.14 for one across that. Of the −0.26, −0.54 comes from the electrons with the atoms held, and +0.28 from the atoms' shifts. The harvesting figure e₃₁,f²/ε is up to 0.45 GPa, with the normal along (x, y, z) = (0.47, 0.67, 0.58), where the film's relative permittivity is 16.9.", "In size, the largest longitudinal d is 2.0 pC/N, along (x, y, z) = (−0.06, 0.00, 1.00). The largest voltage coefficient g of a plate with electrodes on its faces, which is d over the free crystal's permittivity, both along its normal, is 12.2 mV m/N, along (x, y, z) = (−0.05, 0.00, 1.00). The largest shear coefficient of any cut is 3.0 pC/N in size, with the field along (x, y, z) = (0.48, 0.00, 0.87), and the shear in a plane that contains the field. The hydrostatic coefficient, which is the polarisation that an equal pressure on all sides gives, is 0.7 pC/N in size.", "A run warned that its k-mesh is coarse for the Berry phase, since the states at two neighbouring points overlap by only 0.73. So e and the figures that follow from it may be off, by an amount that we haven't tested.", "The remaining notes are on the crystal's structure and ground state.", "In r²SCAN, a gap as narrow as this crystal's is often half the real one, or less."]}, "run_times": {"this_property": ["r²SCAN DFPT Γ-point phonons, permittivity and Born charges with their ground state (12 atoms, 192 k-points, 1,300-point k-mesh for the density and further k-points of its own for the field's response): 7.3 min on 16 vCPUs (AMD EPYC).", "r²SCAN single point with Berry-phase polarisation, 9 runs (12 atoms, 7×7×7 k-mesh): 14 to 43 s each on 16 vCPUs (AMD EPYC), summing to 3.3 min.", "Together these used 2.8 vCPU-hours."]}}